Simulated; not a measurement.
{"title": "Diffusion of Na through Au, by vacancies", "series": ["Guests in Au, on the host's site", "Na in elemental metals, on the host's site"], "method": "Plane-wave PAW DFT in our DFT code, in a neutral periodic cell of the ideal crystal, of fixed size, at 0 K, with no zero-point energy or spin–orbit coupling. The learned potential PET-MAD-S 1.6 proposed starting structures, and gives none of the values. r²SCAN relaxed them with quicker settings: a 2×2×2 k-mesh, a smearing of 0.2 eV, coarser grids, larger cores for a host's late metals, and plane waves that fade out around 390 eV. r²SCAN's energies are single points at those structures, on a 6×6×6 mesh (interpolated from a coarser one) with that cutoff at 450 eV and a search for lower electronic and magnetic states, and are extrapolated from a smearing of 0.1 eV to none. PBEsol, RPBE and optB86b-vdW gave single points on the coarse mesh, with spin only where r²SCAN has moments and with those structures stretched to each one's own lattice, and take r²SCAN's correction for the mesh.", "search": "The potential found 3 forms and tried 18 paths between them. r²SCAN then made 4 relaxations, screened the saddles that could matter by single points, and made 3 climbing-image elastic bands, from bent starts. No saddle's vibrations were calculated. The search allows one vacancy, within 5.3 Å of the guest, and at most one host atom on a wrong site, so it leaves out clusters of vacancies. This is diffusion through the perfect lattice, while in a real film grain boundaries are often much faster.", "definitions": "The migration barrier is the highest saddle of the lowest path found on which the guest can travel without end, over the defect's lowest form. The pair has to travel as a whole, so the vacancy must also get round the guest, or leave it and come back. A binding energy is positive where the two attract. The activation energies are the highest saddle over the lone guest on its site, with and without the cost of making the vacancy, and hold at low temperature while few guests are paired. But where a vacancy costs less than the binding energy, most guests on these sites are paired in equilibrium, so the one with equilibrium vacancies counts from the pair, and equals the migration barrier. Clusters aren't allowed for. A guest that prefers another sort of site has to pay that difference too. A removed host atom joins the host. A relaxation volume is by how much the defect would swell a free crystal, and directions are on the conventional cell's three axes.", "known_errors": "Against measurements, the main method's activation energies were 7% off on average (0.23 eV, and at worst 32% too low, for Pt in Pt) for self-diffusion in 9 metals, and 6% off on average (0.22 eV, and at worst 17% too high, for Al in Zr) for 14 solutes in Ni, W, Ti and Zr. Differences between guests in one host were off by 0.28 eV, which is 74% of their mean size, and 10 of the 11 over 0.3 eV had the right sign. That misses our mark for the differences. The barrier wasn't checked apart from the other terms. In tests, a final mesh 1.6 times as dense moved 9 barriers by 0.01 eV on average (0.4% of their size, and 0.03 eV at most), and 21 vacancies' formation energies by 0.03 eV on average (1.4% of their size, and 0.13 eV at most). Cells of twice the size moved 14 barriers by 0.09 eV on average (3.0% of their size, and 0.39 eV at most), and 12 vacancies' formation energies by 0.07 eV on average (2.3% of their size, and 0.29 eV at most). VASP in our DFT code's place moved 7 barriers by 0.01 eV on average (0.3% of their size, and 0.02 eV at most), and 4 vacancies' formation energies by 0.01 eV on average (0.3% of their size, and 0.02 eV at most). The search can miss a lower path or form. Of 53 routes that a test searched again, twice as hard and with other potentials, 4 ended with a saddle or a resting form over 0.1 eV lower, and 2 with one that much higher, by up to 23% of the barrier. Binding energies are less sure in proportion. The denser mesh moved 7 of them by 0.03 eV on average (9% of their size, and 0.06 eV at most), and the larger cells moved 10 by 0.04 eV (10%, and 0.14 eV at most).", "host": {"name": "Au", "structure": "face-centred cubic", "space_group": "Fm-3m (225)", "r²SCAN lattice constants, Å": [4.125, 4.125, 4.125], "r²SCAN bulk modulus, GPa": 154, "supercell": "108 sites, at least 12.37 Å from their images"}, "values": {"migration barrier, eV": {"r²SCAN": 0.45, "PBEsol": 0.62, "RPBE": 0.43, "optB86b-vdW": 0.51}, "vacancy's formation energy, eV": {"r²SCAN": 0.43, "PBEsol": 0.66, "RPBE": 0.29, "optB86b-vdW": 0.61}, "activation energy with equilibrium vacancies, eV": {"r²SCAN": 0.88, "PBEsol": 1.27, "RPBE": 0.7, "optB86b-vdW": 1.12}, "binding energy of the lowest pair, eV": {"r²SCAN": 0.0, "PBEsol": 0.01, "RPBE": 0.01, "optB86b-vdW": 0.0}, "activation energy at a fixed concentration of vacancies, eV": {"r²SCAN": 0.45, "PBEsol": 0.61, "RPBE": 0.42, "optB86b-vdW": 0.51}, "r²SCAN binding energy of a pair 5.05 Å apart, eV": 0.0, "the path's highest hop that moves the guest": {"in which": "the guest moves 2.42 Å", "its top over the lowest pair, eV": {"r²SCAN": 0.28, "PBEsol": 0.3, "RPBE": 0.23, "optB86b-vdW": 0.3}}, "directions": "That barrier is for travel in all three dimensions.", "agreement": "r²SCAN, PBEsol, RPBE and optB86b-vdW put the migration barrier from 0.43 to 0.62 eV, a spread of 42% of r²SCAN's value."}, "rates": {"about": "Each is log₁₀ of a rate in s⁻¹, as ν exp(−E/kT) with that functional's energy. ν is 1.1 THz, the frequency in a sine-shaped well of the limiting hop's r²SCAN height, length and mass. That leaves out the entropy and the number of equivalent hops, which can add two or more decades, and an error of 0.1 eV is 0.75 decades at 400 °C.", "one pair's passages over the highest saddle": {"100 °C": {"r²SCAN": 5.9, "PBEsol": 3.7, "RPBE": 6.3, "optB86b-vdW": 5.2}, "400 °C": {"r²SCAN": 8.7, "PBEsol": 7.4, "RPBE": 8.9, "optB86b-vdW": 8.2}, "800 °C": {"r²SCAN": 9.9, "PBEsol": 9.1, "RPBE": 10.1, "optB86b-vdW": 9.7}}, "one guest atom's, with equilibrium vacancies": {"100 °C": {"r²SCAN": 0.1, "PBEsol": -5.1, "RPBE": 2.6, "optB86b-vdW": -3.1}, "400 °C": {"r²SCAN": 5.4, "PBEsol": 2.6, "RPBE": 6.8, "optB86b-vdW": 3.6}, "800 °C": {"r²SCAN": 7.9, "PBEsol": 6.1, "RPBE": 8.8, "optB86b-vdW": 6.8}}}, "the lowest form, in r²SCAN": {"form": "The guest is on a site of Au, 0.02 Å from its centre. Empty site: Au (5.0 Å from the guest).", "guest's nearest atoms' distances, Å": {"Au": [2.91, 2.91, 2.91, 2.92, 2.92, 2.93, 2.93, 2.93, 2.93, 2.93, 2.94, 2.94]}, "guest's Bader charge, e": 0.8, "guest's Bader volume, Å³": 7.3, "guest's moment, μB": 0.0, "relaxation volume, Å³": -5.6, "atoms around the guest (x y z from it, Å)": "Au -2.06 -0.01 -2.06; Au 2.06 -2.06 0.00; Au 0.00 -2.06 2.06; Au 0.01 2.08 -2.06; Au -2.06 2.08 0.01; Au -2.05 0.01 2.09; Au 2.08 0.01 -2.06; Au 2.07 0.01 2.07; Au 0.01 2.08 2.07; Au 2.07 2.08 0.01; Au -0.04 -2.10 -2.05; Au -2.05 -2.10 -0.04"}, "the highest saddle, in r²SCAN": {"on a hop in which": "an atom of Au moves 2.72 Å", "that atom's nearest atoms' distances, Å": {"Au": [2.68, 2.69, 2.69, 2.69, 3.02, 3.16, 3.22], "Na": [3.03]}, "guest's nearest atoms' distances, Å": {"Au": [2.88, 2.88, 2.89, 2.89, 2.93, 2.93, 2.98, 2.98, 2.99, 2.99, 3.03, 3.04]}, "guest's Bader charge, e": 0.81, "guest's Bader volume, Å³": 7.4, "guest's moment, μB": 0.0, "relaxation volume, Å³": -2.2, "atoms around the guest (x y z from it, Å)": "Au -2.12 0.10 1.94; Au 2.12 0.10 1.94; Au 0.00 -2.06 -2.02; Au 0.00 2.16 1.93; Au 2.21 -1.91 -0.17; Au -2.21 -1.91 -0.17; Au -2.05 2.16 -0.11; Au 2.05 2.16 -0.11; Au -2.04 0.10 -2.19; Au 2.04 0.10 -2.19; Au 0.00 -2.85 1.04; Au 0.00 2.15 -2.15"}, "path": {"about": "Energies here are r²SCAN's with the quicker settings, over form A, which is the lowest with the final ones. These hops can be repeated without end, and each round advances the guest by 2.06 Å along [0 1 0] on average.", "forms": {"A": {"energy, eV": 0.0, "form": "The guest is on a site of Au, 0.02 Å from its centre. Empty site: Au (5.0 Å from the guest)."}, "B": {"energy, eV": 0.01, "form": "The guest is on a site of Au, 0.25 Å from its centre. Empty site: Au (2.7 Å from the guest)."}, "C": {"energy, eV": 0.03, "form": "The guest is on a site of Au, 0.01 Å from its centre. Empty site: Au (4.1 Å from the guest)."}}, "hops": [{"from": "B", "to": "C", "in which": "an atom of Au moves 2.72 Å", "top, eV": 0.4}, {"from": "C", "to": "B", "in which": "an atom of Au moves 2.72 Å", "top, eV": 0.4}, {"from": "B", "to": "B", "in which": "the guest moves 2.42 Å", "top, eV": 0.26}]}, "run_times": ["r²SCAN relaxation of the perfect supercell, in our DFT code (108 atoms): 112 s on 16 vCPUs (AMD EPYC).", "r²SCAN single points at the full cutoff, on the fine mesh with a search for lower electronic states, and on the coarse mesh, in our DFT code, 8 runs (107 to 108 atoms): 39 to 60 s each on one H100.", "single points in PBEsol, RPBE, optB86b-vdW, in our DFT code, 4 runs (107 to 108 atoms): 10 to 34 s each on one H100.", "relaxations of a reference crystal or molecule in each functional, in our DFT code, 4 runs (1 to 2 atoms): 10 to 15 s each on 8 vCPUs (AMD EPYC, Intel Xeon).", "a search for forms and paths with the learned potential PET-MAD-S 1.6, which only proposes structures (107 atoms): 477 s on 8 vCPUs (AMD EPYC).", "a stretch of the search for the lowest path, which is many r²SCAN relaxations and elastic bands, in our DFT code (107 atoms): 82 s on one H100.", "a search for single sites' forms with the learned potential PET-MAD-S 1.6, which only proposes structures, 2 runs (107 to 108 atoms): 60 to 205 s each on 4 vCPUs (AMD EPYC, Intel Xeon).", "r²SCAN relaxations of one site, in our DFT code, 2 runs (107 to 108 atoms): 84 to 148 s each on 8 vCPUs (AMD EPYC, Intel Xeon 6975P-C)."]}